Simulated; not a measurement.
{"formula": "Nb2NiSe4", "space_group": "C2/m", "property": "relaxed structure and formation energy", "method": {"name": "r²SCAN", "program": "dft", "known_error": "On magnetic metals in our tests, it missed measured formation enthalpies by 0.08 eV per atom and volumes by 2% on average. Its competing phases and elements may have used any of our builds. Put on one zero, their energies agreed within 0.13 meV per atom in nine of ten, but about one magnetic run in fifty ended in another state."}, "notes": ["A learned potential took the relaxation's first steps, and DFT finished it. No distortion of lower symmetry was looked for, except any that an order of spins or orbitals brings, so the crystal may be unstable against one.", "The hull is built from a list of measured and predicted phases of these elements, in the same method. Most of those were relaxed by a learned potential and then loosely by DFT, which in a few left the potential's cell as it was.", "In our tests the cohesive energies of 22 transition metals missed by 0.4 eV per atom on average, and a compound carries its elements' errors in proportion.", "The states at the Fermi level are averaged over about 0.1 eV.", "A label such as Se1 counts that element's sites, in the structure's order.", "The formation energy is relative to ferromagnetic fcc Ni, bcc Nb and trigonal Se.", "Without a U, r²SCAN can turn an insulating sulfide or selenide with moments into a metal, as r²SCAN did GaV₄S₈ in our tests, though most such metals had no gap in HSE06 either.", "r²SCAN can give a metal moments that are too large, or that the real one lacks, and can choose the wrong order."], "caution": "Some of these results are doubtful; see the notes after them.", "values": {"formation_energy_eV_per_atom": -0.819, "energy_above_hull_meV_per_atom": 67, "cohesive_energy_eV_per_atom": 4.77, "band_gap_eV": 0.0, "states_at_fermi_level_per_eV_per_atom": 0.47, "unenhanced_sommerfeld_coefficient_mJ_per_K2_per_mol_of_atoms": 1.11, "density_g_per_cm3": 6.9, "volume_Å3_per_atom": 19.26, "magnetic_order": "antiferromagnetic", "kind_of_order_is_decided_in_this_method": true, "net_moment_μB_per_formula_unit": 0.0, "dimensions_of_bonding": 3, "is_polar": false, "nearest_neighbours_Å": {"Ni–Se": 2.5, "Nb–Se": 2.56}, "neighbours": {"Ni": "6 Se (2 at 2.50 and 4 at 2.59 Å) and 2 Nb at 3.10 Å [NiSe₆ octahedron, angles 86 to 94°]", "Nb": "6 Se at 2.56 to 2.86 Å, 2 Nb at 2.99 Å and 1 Ni at 3.10 Å [NbSe₆ octahedron, uneven bonds, angles 78 to 109°]", "Se1": "1 Ni at 2.50 Å and 3 Nb (2 at 2.56 and 1 at 2.57 Å)", "Se2": "2 Ni at 2.59 Å and 3 Nb (2 at 2.69 and 1 at 2.86 Å)"}, "shortest_distances_of_other_pairs_Å": {"Ni–Ni": 3.53}, "lowest_mixture_of_other_formulas": [{"formula": "NiNb4Se8", "space_group": "P6_3/mmc", "share_of_atoms": 0.929, "formation_energy_eV_per_atom": -0.954, "structure_is_from": "the Materials Project"}, {"formula": "Ni", "share_of_atoms": 0.071}], "energy_above_that_mixture_meV_per_atom": 67}, "structure": {"cell": {"a": 13.549, "b": 3.533, "c": 6.336, "beta": 117.22}, "sites": [["Ni", "2a", 0, 0, 0], ["Nb", "4i", 0.255, 0, 0.315], ["Se", "4i", 0.1006, 0, 0.4436], ["Se", "4i", 0.3665, 0, 0.0263]], "relaxed_in": "r²SCAN", "before_relaxation": {"source": "a calculated one from the Alexandria database", "space_group": "C2/m", "cell": {"a": 13.416, "b": 3.501, "c": 6.413, "beta": 117.18}, "sites": [["Ni", "2a", 0, 0, 0], ["Nb", "4i", 0.2543, 0, 0.3109], ["Se", "4i", 0.0981, 0, 0.4393], ["Se", "4i", 0.3673, 0, 0.0286]]}}, "notes_on_the_results": {"notes": ["Through its 6 Se, Ni shares faces with 2 Nb, edges with 2 Ni, and corners with 12 Nb. Through its 6 Se, Nb shares a face with 1 Ni, edges with 6 Nb, and corners with 6 Ni.", "Another structure of this formula, one built by analogy with a form of NiV₂Se₄, in space group P-3m1, lies 98 meV per atom above the crystal.", "In its magnetic order, a distortion strains the crystal by up to 0.5% and shifts atoms by up to 0.03 Å, which is averaged out in the structure that is given."]}, "run_times": {"relaxation_and_ground_state": ["The learned potential PET-OMat, first guess at the structure, which DFT may not use (7 atoms): 10 s on 4 vCPUs (Intel Xeon).", "r²SCAN single point, 6 runs (7 atoms): from 10 s (240 k-points, light settings) to 19 s (288 k-points, spin-polarised, light settings) on 4 vCPUs (AMD EPYC), summing to 90 s.", "r²SCAN single point, 14 runs (spin-polarised): from 8 s (7 atoms, 360 k-points, light settings) to 76 s (28 atoms, 90 k-points, light settings) on 16 vCPUs (AMD EPYC), summing to 7.3 min.", "r²SCAN relaxation, 3 runs (spin-polarised): from 18 s (7 atoms, 288 k-points, 8 steps) to 77 s (14 atoms, 180 k-points, 9 steps) on 16 vCPUs, summing to 2.8 min.", "r²SCAN single point with band energies (14 atoms, 392 k-points, bands at 484 k-points, spin-polarised): 92 s on 16 vCPUs (AMD EPYC).", "Together these used 3.2 vCPU-hours."]}}